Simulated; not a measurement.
{"formula": "SnP2O6F2", "space_group": "P-3", "property": "infrared spectrum", "method": {"name": "r²SCAN+rVV10, from the harmonic vibrations at Γ and the Born charges, with the response to a field in r²SCAN", "program": "dft", "known_error": "In our tests of r²SCAN on 200 measured infrared and Raman lines of 41 crystals, half of the frequencies were within 1.6% and nine in ten within 7%, soft ones worst, but no intensity was compared with a measurement."}, "notes": ["By symmetry, the optical modes are 5Ag + 5Eg, seen in Raman spectra alone; and 5Au + 5Eu, seen in infrared spectra alone.", "Only a few kinds of bond are examined in naming a mode's motion, so it may also stretch others.", "The lines are at their harmonic, transverse frequencies. Stability away from Γ wasn't calculated. Intensities are areas, averaged over directions and for a mole of the formula as it's written. A relative one has the largest as 100, and is null where symmetry forbids the line. Brackets give the direction of the field that is absorbed. Only the main shares of the kinetic energy are given.", "The values leave out spin–orbit coupling.", "The remaining notes are on the crystal's structure and ground state.", "The gap in r²SCAN+rVV10 is typically 20 to 30% too narrow, by our tests."], "caution": "The crystal's structure or ground state is in some doubt; see the notes after the results.", "values": {"infrared_active_lines": 10, "strongest_line_cm-1": 1121, "its_intensity_km_per_mol": 4124, "total_intensity_km_per_mol": 6752, "highest_polar_longitudinal_frequency_cm-1": 1248, "lines": [{"frequency_cm-1": 118, "symmetry": "Eg", "relative_intensity": null, "raman_active": true, "kinetic_energy": "O 65%, F 23%", "motion": "turns PO₃F groups"}, {"frequency_cm-1": 142, "symmetry": "Eu (⊥ c)", "relative_intensity": 2, "raman_active": false, "kinetic_energy": "O 55%, F 38%", "motion": "turns PO₃F groups"}, {"frequency_cm-1": 195, "symmetry": "Ag", "relative_intensity": null, "raman_active": true, "kinetic_energy": "O 61%, P 24%, F 15%", "motion": "shifts PO₃F groups"}, {"frequency_cm-1": 208, "symmetry": "Eg", "relative_intensity": null, "raman_active": true, "kinetic_energy": "F 55%, O 32%"}, {"frequency_cm-1": 209, "symmetry": "Au (∥ c)", "relative_intensity": 1, "raman_active": false, "kinetic_energy": "O 69%, Sn 25%", "motion": "turns PO₃F groups"}, {"frequency_cm-1": 246, "symmetry": "Eu (⊥ c)", "relative_intensity": 11, "raman_active": false, "kinetic_energy": "Sn 46%, F 29%, O 20%"}, {"frequency_cm-1": 345, "symmetry": "Ag", "relative_intensity": null, "raman_active": true, "kinetic_energy": "O 72%, P 16%", "motion": "turns PO₃F groups"}, {"frequency_cm-1": 377, "symmetry": "Au (∥ c)", "relative_intensity": 0, "raman_active": false, "kinetic_energy": "O 36%, Sn 34%, F 16%"}, {"frequency_cm-1": 394, "symmetry": "Eu (⊥ c)", "relative_intensity": 5, "raman_active": false, "kinetic_energy": "O 73%, F 15%", "motion": "bends PO₃F groups"}, {"frequency_cm-1": 411, "symmetry": "Eg", "relative_intensity": null, "raman_active": true, "kinetic_energy": "O 78%, F 15%", "motion": "bends PO₃F groups"}, {"frequency_cm-1": 489, "symmetry": "Au (∥ c)", "relative_intensity": 8, "raman_active": false, "kinetic_energy": "O 71%, P 17%", "motion": "bends PO₃F groups"}, {"frequency_cm-1": 510, "symmetry": "Ag", "relative_intensity": null, "raman_active": true, "kinetic_energy": "O 72%, F 16%", "motion": "bends PO₃F groups"}, {"frequency_cm-1": 598, "symmetry": "Eg", "relative_intensity": null, "raman_active": true, "kinetic_energy": "O 66%, P 27%", "motion": "bends PO₃F groups"}, {"frequency_cm-1": 612, "symmetry": "Eu (⊥ c)", "relative_intensity": 8, "raman_active": false, "kinetic_energy": "O 59%, P 30%", "motion": "bends PO₃F groups"}, {"frequency_cm-1": 905, "symmetry": "Au (∥ c)", "relative_intensity": 11, "raman_active": false, "kinetic_energy": "F 59%, P 34%", "motion": "stretches P–F"}, {"frequency_cm-1": 925, "symmetry": "Ag", "relative_intensity": null, "raman_active": true, "kinetic_energy": "F 53%, P 30%, O 17%", "motion": "stretches P–F"}, {"frequency_cm-1": 1064, "symmetry": "Au (∥ c)", "relative_intensity": 17, "raman_active": false, "kinetic_energy": "O 88%", "motion": "stretches P–O symmetrically"}, {"frequency_cm-1": 1090, "symmetry": "Eg", "relative_intensity": null, "raman_active": true, "kinetic_energy": "O 60%, P 40%", "motion": "stretches P–O antisymmetrically"}, {"frequency_cm-1": 1114, "symmetry": "Ag", "relative_intensity": null, "raman_active": true, "kinetic_energy": "O 78%, P 19%", "motion": "stretches P–O symmetrically"}, {"frequency_cm-1": 1121, "symmetry": "Eu (⊥ c)", "relative_intensity": 100, "raman_active": false, "kinetic_energy": "O 62%, P 38%", "motion": "stretches P–O antisymmetrically"}]}, "structure": {"cell": {"a": 5.005, "c": 6.66}, "sites": [["Sn", "1a", 0, 0, 0], ["P", "2d", "1/3", "2/3", 0.2386], ["O", "6g", 0.0645, 0.356, 0.1785], ["F", "2d", "1/3", "2/3", 0.4699]], "relaxed_in": "r²SCAN+rVV10", "starting_structure": "a calculated one from the Open Quantum Materials Database"}, "ground_state": {"method": "r²SCAN+rVV10", "program": "dft", "energy_above_hull_meV_per_atom": 0, "magnetic_order": "none"}, "notes_on_the_results": {"notes": ["The Born charges, as means over directions and each element's atoms, are 4.14 for Sn, 3.60 for P, −1.59 for O and −0.89 for F. A line's dipole needn't follow from the mean Born charges, since their principal values run from −2.73 to −0.90 for O and from −1.53 to −0.56 for F.", "The remaining notes are on the crystal's structure and ground state.", "The crystal's relaxation moved far from the starting structure."]}, "run_times": {"this_property": ["r²SCAN+rVV10 finite-difference Γ-point phonons with their ground state (11 atoms, 81 k-points): 26 s on 16 vCPUs (AMD EPYC).", "r²SCAN DFPT permittivity and Born charges with their ground state (11 atoms, 81 k-points, further k-points of its own for the field's response): 7 s on 16 vCPUs (AMD EPYC).", "Together these used 8.8 vCPU-minutes."]}}